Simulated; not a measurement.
{"material": "Al(111) on LaScO₃(100) (orthorhombic perovskite structure)", "family": "metal films on ceramics with which they would react", "design": {"metal": "Al(111)", "substrate": "LaScO3(100)"}, "interface": "Al(111) on LaScO₃(100) (orthorhombic perovskite structure)", "metal_structure": "fcc", "model": "A clean film on a clean face, at 0 K. It is strained to a common cell with at least six of its atoms to a layer, and never to a smaller one or a multiple of that, even where the two lattices match, so it usually meets the face at many different sites. The work of adhesion is the work to part them, or twice the metal's surface energy if that is less. The contact angle follows from it by the Young–Dupré equation.", "method": "r²SCAN+rVV10 with PAW at 450 eV, in the DFT code. The learned potential PET-MAD searched for the face's reconstruction and the film's placing, and DFT relaxed the lowest that it found, with the ceramic's lower half held and the film's outer layers rigid. There is no dipole correction. Each material's crystal and surface energy, and an insulator's band edges, were calculated once beforehand, and aren't among this design's timed runs.", "check_against_measurements": {"summary": "This method failed its check. On 45 pairs that would react, changes in the work of adhesion were 1.3 J/m² from those of liquid drops, mostly read at second hand, where 0.45 was allowed and predicting none gives 0.94. Under half of the large changes had the right sign. The drops' works were divided by 0.78, for temperature. A real drop lies on the products of its reaction, while this film lies on the unreacted crystal. The angle was not scored, and the height and any barrier are unchecked.", "properties": {}}, "work_of_adhesion_J_per_m2": 1.19, "work_to_part_J_per_m2": 1.19, "work_to_part_before_sides_relax_J_per_m2": 1.77, "work_to_part_by_PET_MAD_J_per_m2": 1.03, "given_back_as_sides_relax_J_per_m2": {"film": 0.23, "ceramic": 0.35}, "contact_angle_degrees": 81, "metal_surface_energy_J_per_m2": 1.03, "ceramic_surface_energy_mean_of_both_faces_J_per_m2": 1.45, "first_layer_above_highest_ceramic_atom_angstrom": 2.1, "first_layer_to_nearest_ceramic_atom": {"Al–O": {"least_angstrom": 1.82, "mean_angstrom": 2.91, "film_atoms": 20, "film_atoms_near_the_least": 6, "near_means_within_angstrom": 0.35}, "Al–La": {"least_angstrom": 3.28, "mean_angstrom": 3.77, "film_atoms": 20, "film_atoms_near_the_least": 10, "near_means_within_angstrom": 0.35}, "Al–Sc": {"least_angstrom": 3.24, "mean_angstrom": 3.78, "film_atoms": 20, "film_atoms_near_the_least": 8, "near_means_within_angstrom": 0.35}}, "in_the_top_angstrom_of_a_cell_of_the_bare_face": "4 O, 1 La and 2 Sc", "area_angstrom2": 137.2, "film_principal_strains": [0.004, -0.0088], "angle_as_laid_between_film_shortest_in_plane_bond_and_face_shortest_repeat_degrees": 0.0, "k_mesh": [5, 1, 1], "electron_barrier_with_HSE06_edges_eV": 1.8, "ceramic_HSE06_gap_on_its_mesh_eV": 5.86, "barrier_range_over_the_middle_atoms_eV": 0.27, "barrier_definition": "The bulk's HSE06 conduction edge, lined up on the electrostatic potential at the slab's middle atoms, less the slab's r²SCAN+rVV10 Fermi level. The range is the span of those atoms' line-ups. That span is between single sites of a thin, relaxed slab, and isn't the mean's error. In 173 test designs the innermost atoms alone moved the mean by at most about 0.25 eV.", "bulk_HSE06_and_r2SCAN_edges_seconds_on_16_CPUs": 309, "crystals": ["LaScO₃ is indexed in Pnma, with a = 5.776 Å, b = 8.071 Å, c = 5.665 Å, as DFT relaxed it. It started from the Crystallography Open Database's entry 1532823, which PET-MAD relaxed first."], "structure_relaxed_by_PET_MAD": {"cell_angstrom": [[0.0, 5.665, 0.0], [-24.214, 0.0, 0.0], [0.0, 0.0, 30.854]], "elements": ["O", "O", "O", "O", "O", "O", "La", "La", "La", "O", "O", "O", "Sc", "Sc", "Sc", "Sc", "Sc", "Sc", "O", "O", "O", "La", "La", "La", "O", "O", "O", "O", "O", "O", "O", "O", "O", "O", "O", "O", "La", "La", "La", "O", "O", "O", "Sc", "Sc", "Sc", "Sc", "Sc", "Sc", "O", "O", "O", "La", "La", "La", "O", "O", "O", "O", "O", "O", "O", "O", "O", "O", "O", "O", "La", "La", "La", "O", "O", "O", "Sc", "Sc", "Sc", "Sc", "Sc", "Sc", "O", "O", "O", "La", "La", "La", "O", "O", "O", "O", "O", "O", "O", "O", "O", "O", "O", "O", "La", "La", "La", "O", "O", "O", "Sc", "Sc", "Sc", "Sc", "Sc", "Sc", "O", "O", "O", "La", "La", "La", "O", "O", "O", "O", "O", "O", "Al", "Al", "Al", "Al", "Al", "Al", "Al", "Al", "Al", "Al", "Al", "Al", "Al", "Al", "Al", "Al", "Al", "Al", "Al", "Al", "Al", "Al", "Al", "Al", "Al", "Al", "Al", "Al", "Al", "Al", "Al", "Al", "Al", "Al", "Al", "Al", "Al", "Al", "Al", "Al", "Al", "Al", "Al", "Al", "Al", "Al", "Al", "Al", "Al", "Al", "Al", "Al", "Al", "Al", "Al", "Al", "Al", "Al", "Al", "Al", "Al", "Al", "Al", "Al", "Al", "Al", "Al", "Al", "Al", "Al", "Al", "Al", "Al", "Al", "Al", "Al", "Al", "Al", "Al", "Al"], "positions_angstrom": [[-4.155, 0.891, 5.501], [-12.227, 0.891, 5.501], [-20.298, 0.891, 5.501], [-7.952, 0.891, 5.5], [-16.024, 0.891, 5.5], [-24.095, 0.891, 5.5], [-2.018, 0.109, 6.211], [-10.09, 0.109, 6.211], [-18.161, 0.109, 6.211], [-6.054, 3.338, 6.114], [-14.126, 3.338, 6.114], [-22.197, 3.338, 6.114], [-24.113, 2.668, 6.434], [-7.97, 2.668, 6.434], [-16.042, 2.668, 6.434], [-4.138, 2.668, 6.433], [-12.209, 2.668, 6.433], [-20.281, 2.668, 6.433], [-2.018, 2.457, 6.499], [-10.09, 2.457, 6.499], [-18.161, 2.457, 6.499], [-6.055, 5.635, 6.536], [-14.126, 5.635, 6.536], [-22.197, 5.635, 6.536], [-3.653, 4.466, 7.526], [-11.725, 4.466, 7.526], [-19.796, 4.466, 7.526], [-0.382, 4.466, 7.526], [-8.454, 4.466, 7.526], [-16.525, 4.466, 7.526], [-4.447, 1.719, 8.154], [-12.518, 1.719, 8.154], [-20.59, 1.719, 8.154], [-7.659, 1.718, 8.153], [-15.73, 1.718, 8.153], [-23.802, 1.718, 8.153], [-2.019, 2.933, 8.971], [-10.09, 2.933, 8.971], [-18.162, 2.933, 8.971], [-6.054, 5.099, 9.076], [-14.125, 5.099, 9.076], [-22.196, 5.099, 9.076], [-24.192, 5.636, 9.234], [-8.049, 5.636, 9.234], [-16.12, 5.636, 9.234], [-4.059, 5.636, 9.233], [-12.13, 5.636, 9.233], [-20.202, 5.636, 9.233], [-2.018, 0.529, 9.326], [-10.09, 0.529, 9.326], [-18.161, 0.529, 9.326], [-6.054, 2.774, 9.602], [-14.125, 2.774, 9.602], [-22.197, 2.774, 9.602], [-3.618, 3.99, 10.446], [-11.69, 3.99, 10.446], [-19.761, 3.99, 10.446], [-0.418, 3.99, 10.446], [-8.489, 3.99, 10.446], [-16.56, 3.99, 10.446], [-4.43, 1.126, 11.006], [-12.504, 1.147, 11.015], [-20.533, 1.157, 11.042], [-7.676, 1.125, 11.009], [-15.787, 1.157, 11.044], [-23.817, 1.145, 11.017], [-2.041, 5.609, 11.824], [-10.063, 5.61, 11.824], [-18.161, 5.658, 11.823], [-6.054, 3.341, 12.04], [-14.128, 3.37, 12.022], [-22.195, 3.37, 12.023], [-0.013, 2.84, 12.151], [-8.079, 2.804, 12.152], [-16.166, 2.863, 12.207], [-4.029, 2.805, 12.15], [-12.095, 2.841, 12.151], [-20.156, 2.863, 12.206], [-2.02, 2.282, 12.33], [-10.09, 2.284, 12.332], [-18.162, 2.331, 12.481], [-6.052, 0.06, 12.427], [-14.131, 0.059, 12.385], [-22.19, 0.06, 12.388], [-3.64, 4.486, 13.336], [-11.715, 4.595, 13.257], [-19.794, 4.636, 13.307], [-0.396, 4.587, 13.265], [-8.468, 4.482, 13.341], [-16.527, 4.638, 13.306], [-4.454, 1.611, 13.909], [-12.438, 1.806, 14.001], [-20.59, 1.823, 14.029], [-7.655, 1.612, 13.913], [-15.735, 1.83, 14.034], [-23.883, 1.797, 14.0], [-2.02, 2.802, 14.735], [-10.084, 2.803, 14.74], [-18.158, 2.9, 14.924], [-6.055, 5.156, 14.89], [-14.079, 5.25, 14.794], [-22.245, 5.245, 14.795], [-0.11, 5.651, 14.948], [-8.132, 5.548, 15.025], [-16.19, 5.711, 14.988], [-3.976, 5.547, 15.023], [-11.999, 5.655, 14.938], [-20.133, 5.707, 14.991], [-2.063, 0.511, 15.061], [-10.045, 0.512, 15.055], [-18.162, 0.591, 15.161], [-6.053, 2.839, 15.255], [-14.06, 2.969, 15.348], [-22.26, 2.963, 15.343], [-3.823, 3.651, 16.035], [-11.725, 3.965, 16.051], [-20.095, 3.958, 16.078], [-0.387, 3.957, 16.061], [-8.282, 3.648, 16.049], [-16.223, 3.962, 16.08], [-3.603, 0.389, 18.447], [-3.636, 3.312, 17.819], [-6.03, 1.768, 18.447], [-8.482, 0.382, 18.428], [-6.044, 4.582, 18.541], [-8.48, 3.304, 17.83], [-11.004, 1.497, 18.372], [-13.446, 0.057, 18.463], [-11.244, 4.214, 17.794], [-13.535, 2.917, 18.622], [-15.814, 1.363, 18.292], [-18.172, -0.015, 18.561], [-15.942, 4.203, 17.859], [-18.176, 2.8, 18.642], [-20.52, 1.355, 18.294], [-22.876, 0.062, 18.403], [-20.396, 4.192, 17.857], [-22.801, 2.887, 18.615], [-1.092, 1.47, 18.373], [-0.871, 4.201, 17.806], [-1.988, 0.146, 20.685], [-1.992, 3.002, 20.646], [-4.419, 1.608, 20.758], [-6.866, 0.211, 20.756], [-4.378, 4.406, 20.715], [-6.864, 3.021, 20.742], [-9.292, 1.581, 20.712], [-11.677, 0.094, 20.713], [-9.272, 4.371, 20.606], [-11.676, 2.964, 20.712], [-14.126, 1.479, 20.769], [-16.508, 0.086, 20.74], [-14.129, 4.359, 20.806], [-16.48, 2.936, 20.734], [-18.965, 1.47, 20.797], [-21.348, 0.085, 20.694], [-18.961, 4.323, 20.801], [-21.318, 2.938, 20.796], [-23.79, 1.51, 20.756], [-23.803, 4.374, 20.722], [-0.371, 0.123, 23.051], [-0.371, 2.956, 23.051], [-2.792, 1.539, 23.051], [-5.214, 0.123, 23.051], [-2.792, 4.372, 23.051], [-5.214, 2.956, 23.051], [-7.635, 1.539, 23.051], [-10.057, 0.123, 23.051], [-7.635, 4.372, 23.051], [-10.057, 2.956, 23.051], [-12.478, 1.539, 23.051], [-14.9, 0.123, 23.051], [-12.478, 4.372, 23.051], [-14.9, 2.956, 23.051], [-17.321, 1.539, 23.051], [-19.742, 0.123, 23.051], [-17.321, 4.372, 23.051], [-19.742, 2.956, 23.051], [-22.164, 1.539, 23.051], [-22.164, 4.372, 23.051], [-3.6, 0.123, 25.354], [-3.6, 2.956, 25.354], [-6.021, 1.539, 25.354], [-8.442, 0.123, 25.354], [-6.021, 4.372, 25.354], [-8.442, 2.956, 25.354], [-10.864, 1.539, 25.354], [-13.285, 0.123, 25.354], [-10.864, 4.372, 25.354], [-13.285, 2.956, 25.354], [-15.707, 1.539, 25.354], [-18.128, 0.123, 25.354], [-15.707, 4.372, 25.354], [-18.128, 2.956, 25.354], [-20.55, 1.539, 25.354], [-22.971, 0.123, 25.354], [-20.55, 4.372, 25.354], [-22.971, 2.956, 25.354], [-1.178, 1.539, 25.354], [-1.178, 4.372, 25.354]]}, "structure_relaxed_by_DFT": {"cell_angstrom": [[0.0, 5.665, 0.0], [-24.214, 0.0, 0.0], [0.0, 0.0, 30.854]], "elements": ["O", "O", "O", "O", "O", "O", "La", "La", "La", "O", "O", "O", "Sc", "Sc", "Sc", "Sc", "Sc", "Sc", "O", "O", "O", "La", "La", "La", "O", "O", "O", "O", "O", "O", "O", "O", "O", "O", "O", "O", "La", "La", "La", "O", "O", "O", "Sc", "Sc", "Sc", "Sc", "Sc", "Sc", "O", "O", "O", "La", "La", "La", "O", "O", "O", "O", "O", "O", "O", "O", "O", "O", "O", "O", "La", "La", "La", "O", "O", "O", "Sc", "Sc", "Sc", "Sc", "Sc", "Sc", "O", "O", "O", "La", "La", "La", "O", "O", "O", "O", "O", "O", "O", "O", "O", "O", "O", "O", "La", "La", "La", "O", "O", "O", "Sc", "Sc", "Sc", "Sc", "Sc", "Sc", "O", "O", "O", "La", "La", "La", "O", "O", "O", "O", "O", "O", "Al", "Al", "Al", "Al", "Al", "Al", "Al", "Al", "Al", "Al", "Al", "Al", "Al", "Al", "Al", "Al", "Al", "Al", "Al", "Al", "Al", "Al", "Al", "Al", "Al", "Al", "Al", "Al", "Al", "Al", "Al", "Al", "Al", "Al", "Al", "Al", "Al", "Al", "Al", "Al", "Al", "Al", "Al", "Al", "Al", "Al", "Al", "Al", "Al", "Al", "Al", "Al", "Al", "Al", "Al", "Al", "Al", "Al", "Al", "Al", "Al", "Al", "Al", "Al", "Al", "Al", "Al", "Al", "Al", "Al", "Al", "Al", "Al", "Al", "Al", "Al", "Al", "Al", "Al", "Al"], "positions_angstrom": [[-4.155, 0.891, 5.501], [-12.227, 0.891, 5.501], [-20.298, 0.891, 5.501], [-7.952, 0.891, 5.5], [-16.024, 0.891, 5.5], [-24.095, 0.891, 5.5], [-2.018, 0.109, 6.211], [-10.09, 0.109, 6.211], [-18.161, 0.109, 6.211], [-6.054, 3.338, 6.114], [-14.126, 3.338, 6.114], [-22.197, 3.338, 6.114], [-24.113, 2.668, 6.434], [-7.97, 2.668, 6.434], [-16.042, 2.668, 6.434], [-4.138, 2.668, 6.433], [-12.209, 2.668, 6.433], [-20.281, 2.668, 6.433], [-2.018, 2.457, 6.499], [-10.09, 2.457, 6.499], [-18.161, 2.457, 6.499], [-6.055, 5.635, 6.536], [-14.126, 5.635, 6.536], [-22.197, 5.635, 6.536], [-3.653, 4.466, 7.526], [-11.725, 4.466, 7.526], [-19.796, 4.466, 7.526], [-0.382, 4.466, 7.526], [-8.454, 4.466, 7.526], [-16.525, 4.466, 7.526], [-4.447, 1.719, 8.154], [-12.518, 1.719, 8.154], [-20.59, 1.719, 8.154], [-7.659, 1.718, 8.153], [-15.73, 1.718, 8.153], [-23.802, 1.718, 8.153], [-2.019, 2.933, 8.971], [-10.09, 2.933, 8.971], [-18.162, 2.933, 8.971], [-6.054, 5.099, 9.076], [-14.125, 5.099, 9.076], [-22.196, 5.099, 9.076], [-24.192, 5.636, 9.234], [-8.049, 5.636, 9.234], [-16.12, 5.636, 9.234], [-4.059, 5.636, 9.233], [-12.13, 5.636, 9.233], [-20.202, 5.636, 9.233], [-2.018, 0.529, 9.326], [-10.09, 0.529, 9.326], [-18.161, 0.529, 9.326], [-6.054, 2.774, 9.602], [-14.125, 2.774, 9.602], [-22.197, 2.774, 9.602], [-3.618, 3.99, 10.446], [-11.69, 3.99, 10.446], [-19.761, 3.99, 10.446], [-0.418, 3.99, 10.446], [-8.489, 3.99, 10.446], [-16.56, 3.99, 10.446], [-4.441, 1.121, 10.985], [-12.516, 1.146, 10.991], [-20.541, 1.157, 11.017], [-7.671, 1.121, 10.985], [-15.786, 1.158, 11.017], [-23.811, 1.144, 10.991], [-2.046, 5.594, 11.879], [-10.063, 5.597, 11.881], [-18.164, 5.654, 11.88], [-6.055, 3.326, 12.027], [-14.128, 3.36, 12.014], [-22.2, 3.358, 12.016], [-0.013, 2.824, 12.152], [-8.077, 2.786, 12.153], [-16.168, 2.858, 12.209], [-4.036, 2.786, 12.152], [-12.1, 2.826, 12.151], [-20.159, 2.856, 12.209], [-2.024, 2.284, 12.277], [-10.09, 2.288, 12.28], [-18.164, 2.341, 12.442], [-6.056, 0.04, 12.441], [-14.139, 0.056, 12.4], [-22.19, 0.056, 12.402], [-3.677, 4.457, 13.327], [-11.737, 4.554, 13.26], [-19.823, 4.611, 13.3], [-0.386, 4.544, 13.271], [-8.434, 4.455, 13.327], [-16.504, 4.616, 13.298], [-4.446, 1.594, 13.888], [-12.436, 1.777, 13.968], [-20.599, 1.8, 13.986], [-7.664, 1.594, 13.885], [-15.734, 1.808, 13.99], [-23.898, 1.766, 13.965], [-2.028, 2.781, 14.725], [-10.09, 2.785, 14.731], [-18.164, 2.894, 14.942], [-6.058, 5.153, 14.859], [-14.078, 5.261, 14.773], [-22.255, 5.251, 14.768], [-0.11, 5.631, 14.963], [-8.134, 5.529, 15.036], [-16.183, 5.716, 15.004], [-3.981, 5.526, 15.039], [-12.008, 5.639, 14.949], [-20.148, 5.71, 15.006], [-2.068, 0.48, 14.91], [-10.047, 0.482, 14.89], [-18.168, 0.573, 15.026], [-6.058, 2.826, 15.208], [-14.074, 2.957, 15.298], [-22.259, 2.949, 15.291], [-3.818, 3.649, 16.043], [-11.68, 3.987, 16.088], [-20.107, 3.978, 16.09], [-0.45, 3.976, 16.105], [-8.307, 3.655, 16.05], [-16.226, 3.985, 16.089], [-3.602, 0.407, 18.303], [-3.638, 3.284, 17.829], [-6.017, 1.773, 18.377], [-8.424, 0.42, 18.292], [-6.06, 4.59, 18.458], [-8.47, 3.278, 17.833], [-10.988, 1.456, 18.268], [-13.466, 0.056, 18.365], [-11.204, 4.217, 17.841], [-13.538, 2.897, 18.533], [-15.819, 1.354, 18.124], [-18.184, 0.01, 18.447], [-15.929, 4.203, 17.874], [-18.193, 2.803, 18.535], [-20.518, 1.368, 18.146], [-22.873, 0.071, 18.291], [-20.438, 4.215, 17.869], [-22.825, 2.886, 18.519], [-1.055, 1.448, 18.282], [-0.939, 4.228, 17.853], [-1.972, 0.138, 20.578], [-1.984, 3.014, 20.532], [-4.38, 1.626, 20.617], [-6.858, 0.225, 20.653], [-4.371, 4.423, 20.589], [-6.864, 3.045, 20.64], [-9.27, 1.595, 20.583], [-11.678, 0.082, 20.586], [-9.288, 4.392, 20.521], [-11.664, 2.962, 20.589], [-14.116, 1.47, 20.667], [-16.494, 0.074, 20.604], [-14.127, 4.345, 20.707], [-16.473, 2.921, 20.592], [-18.953, 1.465, 20.693], [-21.328, 0.077, 20.561], [-18.952, 4.318, 20.691], [-21.307, 2.935, 20.662], [-23.766, 1.501, 20.654], [-23.806, 4.376, 20.587], [-0.36, 0.124, 22.935], [-0.36, 2.956, 22.935], [-2.782, 1.54, 22.935], [-5.203, 0.124, 22.935], [-2.782, 4.372, 22.935], [-5.203, 2.956, 22.935], [-7.625, 1.54, 22.935], [-10.046, 0.124, 22.935], [-7.625, 4.372, 22.935], [-10.046, 2.956, 22.935], [-12.468, 1.54, 22.935], [-14.889, 0.124, 22.935], [-12.468, 4.372, 22.935], [-14.889, 2.956, 22.935], [-17.31, 1.54, 22.935], [-19.732, 0.124, 22.935], [-17.31, 4.372, 22.935], [-19.732, 2.956, 22.935], [-22.153, 1.54, 22.935], [-22.153, 4.372, 22.935], [-3.589, 0.124, 25.238], [-3.589, 2.956, 25.238], [-6.01, 1.54, 25.238], [-8.432, 0.124, 25.238], [-6.01, 4.372, 25.238], [-8.432, 2.956, 25.238], [-10.853, 1.54, 25.238], [-13.275, 0.124, 25.238], [-10.853, 4.372, 25.238], [-13.275, 2.956, 25.238], [-15.696, 1.54, 25.238], [-18.118, 0.124, 25.238], [-15.696, 4.372, 25.238], [-18.118, 2.956, 25.238], [-20.539, 1.54, 25.238], [-22.96, 0.124, 25.238], [-20.539, 4.372, 25.238], [-22.96, 2.956, 25.238], [-1.168, 1.54, 25.238], [-1.168, 4.372, 25.238]]}, "notes_on_the_results": {"warnings": ["By PET-MAD's energies of known phases, these two would react, by 0.09 eV an atom. This is their contact before any new phase has grown."]}, "run_times": ["search of a film's placings with PET-MAD (200 atoms): 190 s on 16 vCPUs (AMD EPYC).", "r²SCAN+rVV10 relaxation of a slab, 5 runs (80 to 200 atoms): 59 to 1,955 s each on 16 vCPUs (Intel Xeon).", "r²SCAN+rVV10 levels of a slab (200 atoms): 149 s on 16 vCPUs (Intel Xeon)."]}